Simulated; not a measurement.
{"formula": "TiRhZn", "space_group": "Cmcm", "property": "relaxed structure and formation energy", "method": {"name": "r²SCAN", "program": "dft", "known_error": "On alloys and other crystals with few anions or none in our tests, it missed measured formation enthalpies by 0.05 eV per atom and volumes by 1.5% on average. Its competing phases and elements may have used any of our builds. Put on one zero, their energies agreed within 0.13 meV per atom in nine of ten, but about one magnetic run in fifty ended in another state."}, "notes": ["A learned potential took the relaxation's first steps, and DFT finished it. No distortion of lower symmetry was looked for, except any that an order of spins or orbitals brings, so the crystal may be unstable against one.", "The hull is built from a list of measured and predicted phases of these elements, in the same method. Most of those were relaxed by a learned potential and then loosely by DFT, which in a few left the potential's cell as it was.", "In our tests the cohesive energies of 22 transition metals missed by 0.4 eV per atom on average, and a compound carries its elements' errors in proportion.", "The states at the Fermi level are averaged over about 0.1 eV.", "The formation energy is relative to ω-Ti (lower in r²SCAN than its usual form), fcc Rh and hcp Zn."], "values": {"formation_energy_eV_per_atom": -0.625, "energy_above_hull_meV_per_atom": 42, "cohesive_energy_eV_per_atom": 4.49, "band_gap_eV": 0.0, "states_at_fermi_level_per_eV_per_atom": 0.5, "unenhanced_sommerfeld_coefficient_mJ_per_K2_per_mol_of_atoms": 1.17, "density_g_per_cm3": 8.06, "volume_Å3_per_atom": 14.84, "magnetic_order": "none", "dimensions_of_bonding": 3, "is_polar": false, "nearest_neighbours_Å": {"Zn–Zn": 2.51, "Ti–Rh": 2.6}, "neighbours": {"Ti": "5 Rh (2 at 2.60, 2 at 2.66 and 1 at 2.69 Å), 6 Zn (2 at 2.76 and 4 at 3.02 Å) and 4 Ti at 3.34 Å", "Rh": "5 Ti (2 at 2.60, 2 at 2.66 and 1 at 2.69 Å), 4 Zn at 2.60 Å and 2 Rh at 3.10 Å", "Zn": "2 Zn at 2.51 Å, 4 Rh at 2.60 Å and 6 Ti (2 at 2.76 and 4 at 3.02 Å)"}, "lowest_mixture_of_other_formulas": [{"formula": "TiRh2Zn", "space_group": "Fm-3m", "share_of_atoms": 0.571, "formation_energy_eV_per_atom": -0.856, "structure_is_from": "the Materials Project"}, {"formula": "TiZn2", "space_group": "P6_3/mmc", "share_of_atoms": 0.286, "formation_energy_eV_per_atom": -0.29, "structure_is_from": "the Materials Project"}, {"formula": "Ti2Rh", "space_group": "I4/mmm", "share_of_atoms": 0.143, "formation_energy_eV_per_atom": -0.667, "structure_is_from": "the Materials Project"}], "energy_above_that_mixture_meV_per_atom": 42}, "structure": {"cell": {"a": 4.18, "b": 8.475, "c": 5.028}, "sites": [["Ti", "4c", 0, 0.2894, 0.25], ["Rh", "4c", 0, 0.6071, 0.25], ["Zn", "4a", 0, 0, 0]], "relaxed_in": "r²SCAN", "before_relaxation": {"source": "a calculated one from the Alexandria database", "space_group": "Cmcm", "cell": {"a": 4.235, "b": 8.48, "c": 5.074}, "sites": [["Ti", "4c", 0, 0.2901, 0.25], ["Rh", "4c", 0, 0.6088, 0.25], ["Zn", "4a", 0, 0, 0]]}}, "notes_on_the_results": {"notes": ["Another structure of this formula, one from OQMD in space group P-3m1, lies 16 meV per atom below the crystal. That structure has a formation energy of −0.641 eV per atom and 14.4 Å³ per atom, and is listed with 6 atoms in its primitive cell. On its own mesh of k-points, that structure's gap is zero in r²SCAN.", "No lower state came from starting with parallel or opposed spins."]}, "run_times": {"relaxation_and_ground_state": ["The learned potential PET-MAD, first guess at the structure, which DFT may not use (6 atoms): 16 s on 4 vCPUs (AMD EPYC).", "r²SCAN single point, 7 runs (6 atoms): from 7 s (480 k-points, light settings) to 17 s (480 k-points, spin-polarised, light settings) on 4 vCPUs (AMD EPYC), summing to 84 s.", "r²SCAN single point, 4 runs (12 atoms, 240 k-points, spin-polarised, light settings): 9 to 18 s each on 16 vCPUs (AMD EPYC), summing to 55 s.", "r²SCAN relaxation (6 atoms, 480 k-points, 5 steps): 19 s on 4 vCPUs (AMD EPYC).", "r²SCAN single point with band energies (6 atoms, 480 k-points, bands at 396 k-points): 7 s on 16 vCPUs (AMD EPYC).", "Together these used 24 vCPU-minutes."]}}